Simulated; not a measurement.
{"formula": "CdCN2", "space_group": "R-3m", "property": "refractive index and optical absorption", "method": {"name": "r²SCAN by independent particles, moved to HSE06's gap, without excitons, local fields, phonons or spin–orbit coupling", "program": "dft", "known_error": "In our tests on 54 crystals with direct gaps over 1.2 eV, it missed the refractive index measured below the gap by 3% on average, while Abbe numbers were about a quarter too high, and absorption near the edge was often only half the measured."}, "notes": ["Local fields, which are strong in a molecule or a molecular ion, would lower the index most along its bonds, and can halve the birefringence.", "The onsets share the error of HSE06's gap. In our tests on 150 semiconductors to which it gave 1 to 4 eV, HSE06 missed the measured gap by 0.3 eV on average, and was up to about 1 eV too narrow in ionic ones.", "The remaining notes are on the crystal's structure and ground state.", "The gap in r²SCAN is typically 20 to 30% too narrow, by our tests."], "structure": {"cell": {"a": 3.547, "c": 14.548}, "sites": [["Cd", "3a", 0, 0, 0], ["C", "3b", 0, 0, 0.5], ["N", "6c", 0, 0, 0.4156]], "relaxed_in": "r²SCAN", "starting_structure": "a measured one from the Crystallography Open Database"}, "values": {"refractive_index_at_long_wavelengths": 2.02, "electronic_permittivity": 4.09, "refractive_index_at_589_nm": 2.07, "refractive_index_at_589_nm_by_polarisation": {"across c": 1.8, "along c": 2.53}, "birefringence_at_long_wavelengths": 0.668, "birefringence_at_589_nm": 0.733, "abbe_number": 28, "onset_of_direct_absorption_at_1_per_μm_eV": 4.77, "onset_above_band_gap_eV": 1.14, "onset_of_direct_absorption_at_10_per_μm_eV": 5.32, "direct_absorption_at_589_nm_per_μm": 0, "efficiency_of_an_ideal_solar_cell_0.5_μm_thick_by_direct_absorption_percent": 0.0}, "ground_state": {"method": "r²SCAN", "program": "dft", "energy_above_hull_meV_per_atom": 0, "magnetic_order": "none"}, "notes_on_the_results": {"notes": ["Every transition is moved up by 0.91 eV, which makes the least direct gap 3.70 eV, as in HSE06. The band gap in HSE06 is 3.63 eV, and without phonons nothing is absorbed between the two.", "The transition across r²SCAN's least direct gap, at Γ, is forbidden or nearly so: its Kane energy 2|p|²/m is under 0.01 eV. No transition at that point up to 3.0 eV higher has a mean Kane energy of 1 eV.", "Direct absorption that is under 1 per μm, but can still matter in a thick piece, begins at the least direct gap of 3.70 eV.", "Some polarisation reaches 1 per μm at 4.68 eV, and at 4.84 eV all of them do, a spread of 0.16 eV. By axis, it is first reached at 4.84 eV across c and 4.68 eV along c.", "Up to 11 eV, the mean ε₂, smoothed, has peaks of 7.7 at 6.1 eV, 5.5 at 7.1 eV and 5.3 at 8.5 eV."]}, "run_times": {"this_property": ["HSE06 single point with band energies (4 atoms, 196 k-points, bands at 2 k-points): 8 s on 16 vCPUs (AMD EPYC).", "r²SCAN single point with independent-particle optics, 2 runs (4 atoms, 320 k-points): 3 s (1 k-point for the optics, 8 empty bands) and 19 s (13 empty bands) on 4 vCPUs (AMD EPYC).", "Together these used 3.6 vCPU-minutes."]}}